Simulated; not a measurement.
{"formula": "ZrSnS4", "space_group": "C2/m", "property": "Bader charges", "method": {"name": "r²SCAN+rVV10, with Bader's analysis of the density", "program": "our DFT code", "known_error": "In our tests on over 100 crystals, our DFT code's and VASP's mean charges of an element differed by 0.01 e in the median, and by about 0.3 e at most, in perchlorates, where our DFT code's match a calculation with all the electrons."}, "notes": ["Sites are numbered by element in the order of the structure's list, and are given only where an element's atoms differ by 0.05 e or more.", "A Bader charge is not an oxidation state: in a salt it's usually smaller, and in an alloy it also counts how the atoms share the space.", "Our own script averages the atoms' charges, and gives any maximum of the density on a bond between two like atoms of a non-metal or metalloid to those atoms.", "The values leave out spin–orbit coupling."], "caution": "The crystal's structure or ground state is in some doubt; see the notes after the results.", "structure": {"cell": {"a": 13.367, "b": 3.657, "c": 6.417, "beta": 117.48}, "sites": [["Zr", "2a", 0, 0, 0], ["Sn", "2d", 0, 0.5, 0.5], ["S", "4i", 0.123, 0, 0.4576], ["S", "4i", 0.3773, 0, 0.0445]], "relaxed_in": "r²SCAN+rVV10", "starting_structure": "a calculated one from the Alexandria database"}, "values": {"mean_charges_e": {"Zr": 2.22, "Sn": 1.7, "S": -0.98}, "charges_of_unlike_sites_e": {"S1": -0.92, "S2": -1.04}, "mean_basin_volumes_Å3": {"Zr": 12.3, "Sn": 14.4, "S": 28.1}}, "ground_state": {"method": "r²SCAN+rVV10", "program": "our DFT code", "energy_above_hull_meV_per_atom": 67, "magnetic_order": "none"}, "notes_on_the_results": {"notes": ["The remaining notes are on the crystal's structure and ground state.", "In r²SCAN+rVV10, a gap as narrow as this crystal's is often half the real one, or less."]}, "run_times": {"this_property": ["Our DFT code, r²SCAN+rVV10 single point with Bader charges (6 atoms, 288 k-points): 17 s on 4 vCPUs (AMD EPYC)."]}}